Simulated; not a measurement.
{"reaction": "GaCl2(OiPr) → GaHCl2 + Me2CO", "what": "β-Hydride elimination from OiPr in dichloro(isopropoxo)gallium, in the gas", "ligands": {"OiPr": "isopropoxo"}, "about": "Each species is calculated as one uncharged molecule in vacuum, in its lowest form found, whatever its form in a real solid, liquid or vapour. Molecules are chosen to fill series, and some have never been made.", "series": ["β-Hydride elimination from OiPr in MCl2(OiPr), in the gas", "β-Hydride elimination from X in GaCl2X, in the gas", "β-Hydride elimination from OiPr in Ga(OiPr)Z2, in the gas"], "method": {"program": "The DFT code, in Gaussian basis sets, with all electrons and scalar relativity (X2C).", "structures": "Shapes, conformers and spins were searched with the learned potential OrbMol-v2. The lowest few of each spin were then relaxed in PBE0-D3(BJ), which also gave the harmonic vibrations. That used x2c-TZVPPall on C and H, and the energies' basis on other atoms.", "energies": "Single points on those structures, each with a search for lower electronic states, in x2c-TZVPPall (quadruple zeta from K on) with added diffuse functions, and with no counterpoise correction. Open shells are unrestricted, and so is a singlet where that lowers it. Each species has the spin that is lowest in ωB97M-V, which is the main method. ωB97M(2) is a double hybrid.", "CCSD(T)": "On restricted Hartree–Fock orbitals, in x2c-TZVPPall, plus MP2's change on going to x2c-QZVPPall with added diffuse functions. Hf to Hg instead have cc-pwCVTZ-PP and cc-pwCVQZ-PP, with core potentials. The valence is correlated, with any shells just under it, and the rest is frozen. It isn't extrapolated to a complete basis.", "thermal_terms": "An ideal gas at 1 bar, of rigid rotors with PBE0-D3(BJ)'s unscaled harmonic vibrations. The entropy of modes under about 100 cm⁻¹ is damped by Grimme's formula. Only one conformer counts, so entropies and free energies of floppy molecules are rough. All the methods share these terms, and the spin–orbit shift.", "charges_and_bond_orders": "Intrinsic charges and spin populations come from the DFT code's own form of intrinsic atomic orbitals, and bond orders are Wiberg–Mayer indices in similar orbitals.", "spin_orbit_coupling": "Only degenerate radicals' first-order lowering is counted, from their PBE0 orbitals, or for a free atom from the DFT code's built-in PBE atom."}, "check_against_measurements": "This kind of step is unchecked, as the check had no such case. On 16 measured enthalpies of reductive elimination (of H2, CH4, SiH4 or a halogen, mostly from groups 13 and 14), ωB97M-V is off by a mean of 11 kJ/mol (3.7%), and passes the marks that were set beforehand.", "check_of_the_search": "Of 139 random reactions that were searched again, with 2.5 times the effort and other random starts, 0 of 263 species and 2 of 32 saddles came out over 4 kJ/mol lower. The largest fall in a barrier was 41 kJ/mol (13%). The reaction enthalpies moved by a mean of 0.1 kJ/mol (0.04%). That leaves out 1 whose repeat hadn't ended.", "products_less_reactants": {"enthalpy_at_298_K_kJ_per_mol": {"ωB97M-V": 88.3, "PBE0-D3(BJ)": 93.1, "r²SCAN-D4": 92.2, "ωB97M(2)": 95.8, "CCSD(T)": 99.1}, "agreement": "The 5 values agree on its sign. They span 11 kJ/mol, or 12% of ωB97M-V's.", "its_parts_kJ_per_mol": {"ωB97M-V electronic energy": 106.8, "spin–orbit shift": 0.0, "PBE0-D3(BJ) zero-point energy": -20.6, "heating to 298 K": 2.0}, "PBE0-D3(BJ)_entropy_at_298_K_J_per_mol_K": 172, "ωB97M-V_Gibbs_energy_at_1_bar_kJ_per_mol": {"298 K": 37, "500 K": 1, "700 K": -36}, "D3(BJ)_dispersion's_part_of_PBE0's_value_kJ_per_mol": 10.4}, "barrier": {"path": "One step, in the reactant's spin, in which a hydrogen moves from the ligand's β carbon to the centre, through a four-membered ring. No other mechanism was searched, and one may be faster.", "search": "It's the lowest found in 16 tries with the learned potential OrbMol-v2, refined in PBE0-D3(BJ). Only the potential's own saddle, which lies close by, was followed downhill to both sides.", "check_against_measurements": "This reaction counts as unchecked, as the check had too few cases like it. A check on 9 measured activation energies (of β-hydride elimination from alkyls of B, Al and Ga, and of the decay of SiH4, Si2H6 and GeH4) missed its marks, as only 5 gave a saddle in PBE0. With ωB97M-V added for such saddles, 9 of the same cases give one, and ωB97M-V is off by a mean of 10 kJ/mol (6.3%), and most on Si2H6, whose saddle lies under its products. Its changes between like molecules are 83% off, and too few are clear for a verdict.", "from_the_separate_reactants_to_the_saddle_without_tunnelling": {"enthalpy_at_298_K_kJ_per_mol": {"ωB97M-V": 115.7, "PBE0-D3(BJ)": 111.0, "r²SCAN-D4": 102.4, "ωB97M(2)": 120.7, "CCSD(T)": 122.0}, "agreement": "The 5 values agree on its sign. They span 20 kJ/mol, or 17% of ωB97M-V's.", "its_parts_kJ_per_mol": {"ωB97M-V electronic energy": 132.1, "spin–orbit shift": 0.0, "PBE0-D3(BJ) zero-point energy": -15.4, "heating to 298 K": -1.0}, "PBE0-D3(BJ)_entropy_at_298_K_J_per_mol_K": -15, "ωB97M-V_Gibbs_energy_at_1_bar_kJ_per_mol": {"298 K": 120, "500 K": 122, "700 K": 123}, "D3(BJ)_dispersion's_part_of_PBE0's_value_kJ_per_mol": -2.6}, "saddle_in_PBE0-D3(BJ)": {"imaginary_wavenumber_cm⁻¹": 623, "breaking": [{"bond": "C–H", "length_Å": 1.676, "order": 0.29}, {"bond": "Ga–O", "length_Å": 1.925, "order": 0.45}], "forming": [{"bond": "Ga–H", "length_Å": 1.663, "order": 0.5}], "moving_hydrogen's_intrinsic_charge_e": -0.14, "centre's_intrinsic_charge_e": 0.83, "atoms_Å": "Ga 0.000 0.000 0.000; Cl -0.403 -2.071 -0.255; Cl -1.324 1.302 1.034; C 2.191 2.289 -0.719; C 1.764 0.921 -1.150; C 2.824 -0.031 -1.605; O 0.574 0.791 -1.658; H 1.375 2.811 -0.224; H 3.075 2.265 -0.085; H 2.434 2.835 -1.637; H 1.591 0.285 0.391; H 3.698 -0.018 -0.956; H 2.426 -1.039 -1.695; H 3.126 0.304 -2.604"}}, "rates": {"method": "Transition-state theory for this one path, with no tunnelling or recrossing. It's capped where the step or its reverse would outrun the collisions of hard spheres 5 Å across. It's the forward rate alone, in the high-pressure limit, so a small molecule at a reactor's pressure can be far slower, and a surface far faster. The rates aren't checked against measurements, and an error of 10 kJ/mol changes one 8-fold at 300 °C. The methods share their entropies, whose error can be tenfold too, and isn't in the spread.", "200 °C": {"log10_of_the_rate_per_s": {"ωB97M-V": -0.4, "PBE0-D3(BJ)": 0.1, "r²SCAN-D4": 1.0, "ωB97M(2)": -1.0, "CCSD(T)": -1.1}, "spread_across_methods_in_powers_of_ten": 2.2, "in_ωB97M-V": {"set_by": "the saddle", "ΔH_kJ_per_mol": 116, "log10_of_the_prefactor_of_exp(−ΔH/RT)_per_s": 12.3}}, "300 °C": {"log10_of_the_rate_per_s": {"ωB97M-V": 1.9, "PBE0-D3(BJ)": 2.3, "r²SCAN-D4": 3.1, "ωB97M(2)": 1.5, "CCSD(T)": 1.3}, "spread_across_methods_in_powers_of_ten": 1.8, "in_ωB97M-V": {"set_by": "the saddle", "ΔH_kJ_per_mol": 116, "log10_of_the_prefactor_of_exp(−ΔH/RT)_per_s": 12.5}}, "400 °C": {"log10_of_the_rate_per_s": {"ωB97M-V": 3.6, "PBE0-D3(BJ)": 4.0, "r²SCAN-D4": 4.6, "ωB97M(2)": 3.2, "CCSD(T)": 3.1}, "spread_across_methods_in_powers_of_ten": 1.5, "in_ωB97M-V": {"set_by": "the saddle", "ΔH_kJ_per_mol": 115, "log10_of_the_prefactor_of_exp(−ΔH/RT)_per_s": 12.6}}}, "species": [{"species": "GaCl2(OiPr)", "name": "dichloro(isopropoxo)gallium", "formula": "C3H7Cl2GaO", "spin": "singlet", "starts_relaxed": {"by the learned potential": 32, "by DFT, until clearly higher": 2}, "in_PBE0-D3(BJ)": {"bonds_to_the_centre": [{"ligand": "Cl", "count": 1, "distances_Å": {"Ga–Cl": 2.118}, "bond_order": 0.96, "relaxed_force_constant_N_per_m": 251, "ligand's_intrinsic_charge_e": -0.31}, {"ligand": "Cl", "count": 1, "distances_Å": {"Ga–Cl": 2.103}, "bond_order": 1.01, "relaxed_force_constant_N_per_m": 269, "ligand's_intrinsic_charge_e": -0.28}, {"ligand": "OiPr", "count": 1, "distances_Å": {"Ga–O": 1.75}, "bond_order": 0.88, "relaxed_force_constant_N_per_m": 408, "ligand's_intrinsic_charge_e": -0.38}], "angles_degrees": {"Cl–Ga–Cl": [120], "Cl–Ga–O": [119, 121]}, "centre's_charge_e": {"intrinsic": 0.97, "Bader": 1.71}, "dipole_moment_D": 1.94, "highest_filled_level_eV": -8.43, "orbital_gap_eV": 6.84, "zero_point_energy_kJ_per_mol": 264.7, "entropy_at_298_K_J_per_mol_K": 423, "strongest_harmonic_infrared_bands_[cm⁻¹,km/mol]": [[459, 106], [690, 37], [1011, 132], [1146, 123], [3137, 55]], "atoms_Å": "Ga 0.000 0.000 0.000; Cl 0.639 -1.726 1.047; Cl -2.042 0.301 -0.400; C 3.184 2.416 -0.389; C 2.557 1.040 -0.355; C 3.093 0.135 -1.445; O 1.148 1.218 -0.511; H 2.771 3.046 0.399; H 4.264 2.348 -0.250; H 2.986 2.894 -1.350; H 2.763 0.579 0.620; H 4.174 0.014 -1.352; H 2.642 -0.859 -1.385; H 2.873 0.559 -2.427"}}, {"species": "GaHCl2", "name": "dichlorohydridogallium", "formula": "HCl2Ga", "spin": "singlet", "starts_relaxed": {"by the learned potential": 16, "by DFT, until clearly higher": 3}, "in_PBE0-D3(BJ)": {"bonds_to_the_centre": [{"ligand": "H", "count": 1, "distances_Å": {"Ga–H": 1.528}, "bond_order": 0.89, "relaxed_force_constant_N_per_m": 253, "ligand's_intrinsic_charge_e": -0.14}, {"ligand": "Cl", "count": 2, "distances_Å": {"Ga–Cl": 2.119}, "bond_order": 1.0, "relaxed_force_constant_N_per_m": 253, "ligand's_intrinsic_charge_e": -0.31}], "angles_degrees": {"Cl–Ga–Cl": [115], "Cl–Ga–H": [122]}, "centre's_charge_e": {"intrinsic": 0.76, "Bader": 1.45}, "dipole_moment_D": 1.77, "highest_filled_level_eV": -9.17, "orbital_gap_eV": 7.42, "zero_point_energy_kJ_per_mol": 24.7, "entropy_at_298_K_J_per_mol_K": 300, "strongest_harmonic_infrared_bands_[cm⁻¹,km/mol]": [[135, 7], [412, 23], [440, 158], [607, 68], [2084, 72]], "atoms_Å": "Ga 0.000 0.000 0.000; H 0.403 -0.931 -1.143; Cl -0.056 2.107 -0.217; Cl -0.547 -0.722 1.916"}}, {"species": "Me2CO", "name": "acetone", "formula": "C3H6O", "smiles": "CC(C)=O", "spin": "singlet"}], "run_times": ["search over shapes, conformers and spins, with the learned potential OrbMol-v2, 3 runs (4 to 14 atoms): 16 to 83 s each on 4 vCPUs (AMD EPYC, Intel Xeon).", "PBE0-D3(BJ) relaxations and vibrations, in the DFT code (14 atoms): 171 s on 8 vCPUs (AMD EPYC).", "single points in four functionals, with PBE0's charges and bond orders, in the DFT code, 2 runs (14 atoms): 72 to 89 s each on 8 vCPUs (AMD EPYC).", "PBE0-D3(BJ) relaxations and vibrations, in the DFT code, 2 runs (4 to 10 atoms): 15 to 82 s each on 4 vCPUs (AMD EPYC).", "single points in four functionals, with PBE0's charges and bond orders, in the DFT code, 2 runs (4 to 10 atoms): 29 to 36 s each on 4 vCPUs (AMD EPYC).", "CCSD(T) in a triple-zeta basis, and MP2 in a quadruple-zeta one, in the DFT code, 2 runs (14 atoms): 133 to 141 s each on 16 vCPUs (AMD EPYC).", "CCSD(T) in a triple-zeta basis, and MP2 in a quadruple-zeta one, in the DFT code, 2 runs (4 to 10 atoms): 11 s each on 8 vCPUs (AMD EPYC).", "search for the saddle point, with the learned potential OrbMol-v2 (14 atoms): 197 s on 4 vCPUs (AMD EPYC).", "PBE0-D3(BJ) saddle search and vibrations, in the DFT code (14 atoms): 98 s on 8 vCPUs (AMD EPYC)."]}